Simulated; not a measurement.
{"formula": "Tl2NpTa3O12", "space_group": "R-3m", "property": "Mössbauer parameters", "of": {"nucleus": "237Np"}, "method": {"name": "r²SCAN", "program": "dft", "known_error": "In our tests its isomer shifts missed 6 measured ones by 6 mm/s on average, of a range of 92."}, "notes": ["The parameters are for atoms at rest. They are calculated with harder PAW data than usual. Velocities are for the γ ray of 59.54 keV. The coupling is eQVzz, for the ground level's tabulated quadrupole moment Q of +3886 mb (Stone, IAEA, INDC(NDS)-0833, 2021).", "The isomer shift is against NpAl₂, from the density at the nucleus by a straight line that is fitted to the measured shifts of 6 sites. So few sites, of which only one is in a metal, make the known error itself unsure. The one of Np(VI) was missed by 16 mm/s when it was left out of the fit. We haven't compared this nucleus's calculated couplings with measured ones.", "Spin–orbit coupling is left out, which can move the gradients at and beside Tl, Np and Ta. In our tests it moved some heavy elements' by next to nothing, and Bi's in Bi₂Se₃ by over half.", "The remaining notes are on the crystal's structure and ground state.", "Where empty 5f levels set the gap, that in r²SCAN can be far narrower than a hybrid functional's, and we haven't tested it against measurement.", "With spin–orbit coupling a gap in r²SCAN is usually too narrow, so it needn't be nearer the real one than the gap without."], "values": {"sites": {"Np": {"isomer_shift_mm_per_s": -83, "quadrupole_coupling_mm_per_s": -8.6, "Vzz_1e21_V_per_m2": -4.4, "asymmetry": 0, "Vzz_axis": "along c"}}}, "structure": {"cell": {"a": 7.379, "c": 18.807}, "sites": [["Tl", "6c", 0, 0, 0.4054], ["Np", "3a", 0, 0, 0], ["Ta", "9d", 0.5, 0, 0.5], ["O", "18h", 0.1267, 0.8733, 0.1853], ["O", "18h", 0.1266, 0.8734, 0.937]], "relaxed_in": "r²SCAN", "starting_structure": "a calculated one from the Alexandria database"}, "ground_state": {"method": "r²SCAN", "program": "dft", "energy_above_hull_meV_per_atom": 70, "magnetic_order": "none"}, "run_times": {"this_property": ["r²SCAN single point with electric field gradients (18 atoms, 5×5×5 k-mesh, 800 eV cutoff): 81 s on 4 vCPUs (Intel Xeon)."]}}